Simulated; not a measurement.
{"title": "Diffusion of Mo through IrAl, by Ir vacancies", "series": ["Guests in IrAl, on the Ir site", "Mo in intermetallic compounds, on a host atom's site"], "method": "Plane-wave PAW DFT in our DFT code, in a neutral periodic cell of the ideal crystal, of fixed size, at 0 K, with no zero-point energy or spin–orbit coupling. The learned potential PET-OMat-S 1.0 proposed starting structures, and gives none of the values. r²SCAN relaxed them with quicker settings: a 2×2×2 k-mesh, a smearing of 0.2 eV, coarser grids, larger cores for a host's late metals, and plane waves that fade out around 390 eV. r²SCAN's energies are single points at those structures, on a 5×5×5 mesh (interpolated from a coarser one) with that cutoff at 570 eV and a search for lower electronic and magnetic states, and are extrapolated from a smearing of 0.1 eV to none. PBEsol, RPBE and optB86b-vdW gave single points on the coarse mesh, with spin only where r²SCAN has moments and with those structures stretched to each one's own lattice, and take r²SCAN's correction for the mesh.", "search": "The potential found 6 forms and tried 28 paths between them. r²SCAN then made 7 relaxations, screened the saddles that could matter by single points, and made 6 climbing-image elastic bands, from bent starts. No saddle's vibrations were calculated. The search allows one vacancy, within 5.4 Å of the guest, and at most one host atom on a wrong site, so it leaves out clusters of vacancies. This is diffusion through the perfect lattice, while in a real film grain boundaries are often much faster.", "definitions": "The migration barrier is the highest saddle of the lowest path found on which the guest can travel without end, over the defect's lowest form. The pair has to travel as a whole, so the vacancy must also get round the guest, or leave it and come back. A binding energy is positive where the two attract. The activation energies are the highest saddle over the lone guest on its site, with and without the cost of making the vacancy, and hold at low temperature while few guests are paired. But where a vacancy costs less than the binding energy, most guests on these sites are paired in equilibrium, so the one with equilibrium vacancies counts from the pair, and equals the migration barrier. Clusters aren't allowed for. A guest that prefers another sort of site has to pay that difference too. A removed host atom joins its own pure element (face-centred cubic Ir; face-centred cubic Al), so energies for different sites aren't for one equilibrium. A relaxation volume is by how much the defect would swell a free crystal, and directions are on the conventional cell's three axes.", "known_errors": "Against measurements, the main method's activation energies with equilibrium vacancies, taken at a pure element's chemical potential or midway between the two and not at these records' narrower limits, were 51% off on average (2.25 eV, and at worst 101% too high, for Mo in MoSi₂) for 10 cases in TiC, ZrC, NbC, NiAl, MoSi₂, TiSi₂, CoSi₂ and TiN, and 9 were too high. That misses our mark for the values. The other functionals erred alike. The cell's size and the search's limits explain a part. The rest, which wasn't tested, is probably that real samples are off stoichiometry, and diffuse by clusters of defects or along boundaries. So diffusion in a real film may be many decades faster. The barrier wasn't checked apart from the other terms. In tests, a final mesh 1.6 times as dense moved 9 barriers by 0.01 eV on average (0.4% of their size, and 0.03 eV at most), and 21 vacancies' formation energies by 0.03 eV on average (1.4% of their size, and 0.13 eV at most). Cells of twice the size moved 14 barriers by 0.09 eV on average (3.0% of their size, and 0.39 eV at most), and 12 vacancies' formation energies by 0.07 eV on average (2.3% of their size, and 0.29 eV at most). VASP in our DFT code's place moved 7 barriers by 0.01 eV on average (0.3% of their size, and 0.02 eV at most), and 4 vacancies' formation energies by 0.01 eV on average (0.3% of their size, and 0.02 eV at most). The search can miss a lower path or form. Of 53 routes that a test searched again, twice as hard and with other potentials, 4 ended with a saddle or a resting form over 0.1 eV lower, and 2 with one that much higher, by up to 23% of the barrier. Binding energies are less sure in proportion. The denser mesh moved 7 of them by 0.03 eV on average (9% of their size, and 0.06 eV at most), and the larger cells moved 10 by 0.04 eV (10%, and 0.14 eV at most).", "doubts": ["Some of these results are doubtful; see the notes after them."], "host": {"name": "IrAl", "structure": "CsCl type", "space_group": "Pm-3m (221)", "r²SCAN lattice constants, Å": [2.994, 2.994, 2.994], "r²SCAN bulk modulus, GPa": 250, "supercell": "108 sites, at least 12.7 Å from their images", "formation energy, eV per atom": {"r²SCAN": -1.04, "PBEsol": -0.93, "RPBE": -0.92, "optB86b-vdW": -0.93}, "r²SCAN mean Bader charges, e": {"Ir": -2.33, "Al": 2.33}}, "values": {"migration barrier, eV": {"r²SCAN": 5.03, "PBEsol": 4.82, "RPBE": 4.43, "optB86b-vdW": 4.57}, "vacancy's formation energy, eV": {"against pure Ir": {"r²SCAN": 0.61, "PBEsol": 0.62, "RPBE": 0.56, "optB86b-vdW": 0.57}}, "binding energy of the lowest pair, eV": {"r²SCAN": -0.4, "PBEsol": -0.33, "RPBE": -0.32, "optB86b-vdW": -0.32}, "activation energy at a fixed concentration of vacancies, eV": {"r²SCAN": 5.43, "PBEsol": 5.14, "RPBE": 4.75, "optB86b-vdW": 4.89}, "r²SCAN binding energy of a pair 5.19 Å apart, eV": -0.4, "the path's highest hop that moves the guest": {"in which": "an atom of Al moves 2.56 Å and the guest moves 2.47 Å", "its top over the lowest pair, eV": {"r²SCAN": 4.56, "PBEsol": 4.58, "RPBE": 4.26, "optB86b-vdW": 4.55}}, "directions": "That barrier is for travel in all three dimensions.", "agreement": "r²SCAN, PBEsol, RPBE and optB86b-vdW put the migration barrier from 4.43 to 5.03 eV, a spread of 12% of r²SCAN's value."}, "rates": {"about": "Each is log₁₀ of a rate in s⁻¹, as ν exp(−E/kT) with that functional's energy. ν is 3.7 THz, the frequency in a sine-shaped well of the limiting hop's r²SCAN height, length and mass. That leaves out the entropy and the number of equivalent hops, which can add two or more decades, and an error of 0.1 eV is 0.75 decades at 400 °C.", "one pair's passages over the highest saddle": {"100 °C": {"r²SCAN": -55.4, "PBEsol": -52.5, "RPBE": -47.3, "optB86b-vdW": -49.1}, "400 °C": {"r²SCAN": -25.1, "PBEsol": -23.5, "RPBE": -20.6, "optB86b-vdW": -21.6}, "800 °C": {"r²SCAN": -11.1, "PBEsol": -10.1, "RPBE": -8.2, "optB86b-vdW": -8.9}}}, "the lowest form, in r²SCAN": {"form": "The guest is on a site of Ir, 0.01 Å from its centre. Empty site: Ir (5.2 Å from the guest).", "guest's nearest atoms' distances, Å": {"Al": [2.56, 2.56, 2.56, 2.56, 2.56, 2.56, 2.57, 2.65], "Ir": [3.05, 3.05, 3.05, 3.06, 3.06, 3.06]}, "guest's Bader charge, e": -1.77, "guest's Bader volume, Å³": 21.3, "guest's moment, μB": 0.0, "relaxation volume, Å³": -3.3, "atoms around the guest (x y z from it, Å)": "Al -1.48 -1.48 1.47; Al 1.48 1.48 1.47; Al -1.48 1.48 -1.48; Al 1.49 -1.49 1.47; Al -1.47 -1.49 -1.48; Al 1.49 1.47 -1.48; Al 1.49 -1.49 -1.48; Al -1.53 1.53 1.53; Ir 0.00 0.00 3.05; Ir 0.00 3.05 -0.01; Ir -3.05 0.00 -0.01; Ir 0.01 -0.01 -3.06; Ir 3.06 -0.01 -0.01; Ir 0.01 -3.06 -0.01"}, "the highest saddle, in r²SCAN": {"on a hop in which": "an atom of Ir moves 3.04 Å", "that atom's nearest atoms' distances, Å": {"Al": [2.2, 2.32, 2.35, 2.47]}, "guest's nearest atoms' distances, Å": {"Al": [2.35, 2.51, 2.56, 2.56, 2.56, 2.61, 2.61, 2.63], "Ir": [2.98, 2.99, 2.99]}, "guest's Bader charge, e": -1.93, "guest's Bader volume, Å³": 21.4, "guest's moment, μB": 0.0, "relaxation volume, Å³": 4.3, "atoms around the guest (x y z from it, Å)": "Al -1.56 1.25 1.23; Al 1.47 -1.44 -1.44; Al 1.43 -1.41 1.58; Al 1.43 1.58 -1.41; Al -1.55 -1.44 -1.44; Al -1.54 -1.45 1.53; Al -1.54 1.53 -1.45; Al 1.31 1.62 1.62; Ir 2.98 0.09 0.09; Ir -0.05 0.07 -2.99; Ir -0.05 -2.99 0.07; Ir -0.10 0.06 3.12; Ir -0.09 3.12 0.07; Ir -3.16 0.01 0.01"}, "path": {"about": "Energies here are r²SCAN's with the quicker settings, over form A, which is the lowest with the final ones. These hops can be repeated without end, and each round advances the guest by 2.12 Å along [1 1 0] on average.", "forms": {"A": {"energy, eV": 0.0, "form": "The guest is on a site of Ir, 0.01 Å from its centre. Empty site: Ir (5.2 Å from the guest)."}, "B": {"energy, eV": 0.0, "form": "The guest is on a site of Ir, 0.03 Å from its centre. Empty site: Ir (4.2 Å from the guest)."}, "C": {"energy, eV": 3.55, "form": "The guest is on a site of Al, 0.15 Å from its centre. Empty or shared site: Ir (2.5 Å from the guest). An atom of Al (2.6 Å from the guest) stands on a site of Ir."}}, "hops": [{"from": "A", "to": "B", "in which": "an atom of Ir moves 3.04 Å", "top, eV": 5.04}, {"from": "B", "to": "C", "in which": "an atom of Al moves 2.56 Å and the guest moves 2.47 Å", "top, eV": 4.86}, {"from": "C", "to": "C", "in which": "an atom of Al moves 2.46 Å and an atom of Al moves 2.46 Å", "top, eV": 4.89}, {"from": "C", "to": "B", "in which": "an atom of Al moves 2.56 Å and the guest moves 2.47 Å", "top, eV": 4.86}, {"from": "B", "to": "A", "in which": "an atom of Ir moves 3.04 Å", "top, eV": 5.04}]}, "notes_on_the_results": {"doubts": ["In r²SCAN this ideal crystal would gain by forming vacancies at any chemical potentials, so a real one probably differs from it, and nothing is given for an equilibrium.", "In r²SCAN the guest and a vacancy on the Ir sites still repel by 0.40 eV when 5.19 Å apart. If that comes from the cell's size, that site's solution, binding and activation energies are off by up to as much.", "The final run for another saddle fell 0.16 eV into another electronic or magnetic state, and the atoms weren't relaxed again.", "A host atom's hop limits the path, and atoms can take wrong sites well under its top. Cycles with two host atoms on wrong sites weren't tried, so the barrier is an upper bound."]}, "run_times": ["r²SCAN relaxation of the perfect supercell, in our DFT code (108 atoms): 48 s on 16 vCPUs (AMD EPYC).", "r²SCAN single points at the full cutoff, on the fine mesh with a search for lower electronic states, and on the coarse mesh, in our DFT code, 9 runs (107 to 108 atoms): 36 to 49 s each on one H100.", "single points in PBEsol, RPBE, optB86b-vdW, in our DFT code, 4 runs (107 to 108 atoms): 11 to 85 s each on one H100.", "relaxations of a reference crystal or molecule in each functional, in our DFT code, 8 runs (1 to 2 atoms): 6 to 16 s each on 8 vCPUs (AMD EPYC, Intel Xeon).", "a search for forms and paths with the learned potential PET-OMat-S 1.0, which only proposes structures (107 atoms): 389 s on 8 vCPUs (AMD EPYC).", "a stretch of the search for the lowest path, which is many r²SCAN relaxations and elastic bands, in our DFT code (107 atoms): 107 s on one H100.", "a search for single sites' forms with the learned potential PET-OMat-S 1.0, which only proposes structures, 2 runs (107 to 108 atoms): 52 to 259 s each on 4 vCPUs (AMD EPYC, Intel Xeon).", "r²SCAN relaxations of one site, in our DFT code, 2 runs (107 to 108 atoms): 35 to 90 s each on 8 vCPUs (AMD EPYC)."]}